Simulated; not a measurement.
{"formula": "SrIrGa3", "space_group": "Cmcm", "property": "plasma frequency and Fermi velocity", "method": {"name": "r²SCAN", "program": "The DFT code and BoltzTraP2 26.3.1", "known_error": "In our tests on 28 metals, its plasma frequencies missed the measured ones by 13% in the median and were mostly too high, most of all in the magnets Fe and FeSn, at 1.7 and 2.6 times the measured."}, "notes": ["BoltzTraP2 interpolated the bands from 3245 irreducible k-points. The sums over the Fermi surface are at 300 K, without spin–orbit coupling. The plasma frequency is Drude's, unscreened. All electrons are taken to have one mean free path λ, which isn't calculated. Correlations that make electrons heavier are left out."], "structure": {"cell": {"a": 6.309, "b": 10.355, "c": 6.12}, "sites": [["Sr", "4c", 0, 0.2425, 0.25], ["Ir", "4c", 0, 0.8955, 0.25], ["Ga", "4c", 0, 0.6621, 0.25], ["Ga", "8e", 0.2658, 0, 0]], "relaxed_in": "r²SCAN", "starting_structure": "a calculated one from the Alexandria database"}, "values": {"plasma_frequency_eV": 3.42, "rms_fermi_velocity_1e5_m_per_s": 4.42, "resistivity_times_mean_free_path_1e-16_ohm_m2": 20.7, "lowest_plasma_frequency_eV": 3.14, "highest_plasma_frequency_eV": 3.89, "resistivity_times_mean_free_path_along_best_axis_1e-16_ohm_m2": 17.5, "resistivity_times_mean_free_path_along_worst_axis_1e-16_ohm_m2": 24.6}, "ground_state": {"method": "r²SCAN", "program": "dft", "energy_above_hull_meV_per_atom": 22, "magnetic_order": "none"}, "notes_on_the_results": {"notes": ["The plasma frequency is 3.89 eV along c, 3.18 along a and 3.14 along b, with a root mean square of 3.42. On their own k-mesh, these sums have 0.46 states per eV and atom at the Fermi level.", "The resistivity times λ is 17.5 × 10⁻¹⁶ Ω m² along c, 21.2 along a and 24.6 along b, with a harmonic mean of 20.7."]}, "run_times": {"this_property": ["r²SCAN single point with band energies, 10 runs (10 atoms, 240 k-points): from 8 s (bands at 78 k-points) to 49 s (bands at 1,622 k-points) on 16 vCPUs (AMD EPYC), summing to 3.8 min.", "BoltzTraP2, band interpolation and Boltzmann transport, 4 runs (10 atoms): from 4 s (4 bands, 78 irreducible k-points) to 12 s (5 bands, 1,205 irreducible k-points) on 4 vCPUs (AMD EPYC), summing to 28 s.", "BoltzTraP2, band interpolation and Boltzmann transport (10 atoms, 5 bands, 3,245 irreducible k-points): 33 s on 32 vCPUs (AMD EPYC).", "Together these used 81 vCPU-minutes."]}}